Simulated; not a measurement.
{"formula": "HfPtAu2", "space_group": "Pmmn", "property": "electric field gradients and quadrupole couplings", "method": {"name": "r²SCAN", "program": "dft", "known_error": "These runs use's own PAW data, which differ from the ground state's."}, "notes": ["The gradients are for atoms at rest. Vzz is the tensor's principal value of largest size. A coupling is the size of eQVzz/h, for the isotope's tabulated quadrupole moment Q (Stone, IAEA, INDC(NDS)-0833, 2021).", "Spin–orbit coupling is left out, which can move the gradients at and beside Hf, Pt and Au. In our tests it moved some heavy elements' by next to nothing, and Bi's in Bi₂Se₃ by over half.", "We haven't compared a gradient at Pt with measurement, so the known error doesn't cover it."], "caution": "Some of these results are doubtful; see the notes after them.", "values": {"sites": {"Hf": {"Vzz_1e21_V_per_m2": -6.31, "asymmetry": 0.74, "isotope": "177Hf", "quadrupole_coupling_size_MHz": 514, "highest_NQR_line_MHz": 104}, "Pt": {"Vzz_1e21_V_per_m2": -16.2, "asymmetry": 0.71}, "Au": {"Vzz_1e21_V_per_m2": -5.37, "asymmetry": 0.27, "Vzz_axis": "towards a neighbouring Hf", "isotope": "197Au", "quadrupole_coupling_size_MHz": 71.0, "highest_NQR_line_MHz": 35.9}}}, "structure": {"origin_choice": 2, "cell": {"a": 4.838, "b": 5.648, "c": 5.084}, "sites": [["Hf", "2a", 0.25, 0.25, 0.1372], ["Pt", "2b", 0.25, 0.75, 0.137], ["Au", "4e", 0.25, 0.5026, 0.6462]], "relaxed_in": "r²SCAN", "starting_structure": "a calculated one from the Alexandria database"}, "ground_state": {"method": "r²SCAN", "program": "dft", "energy_above_hull_meV_per_atom": 21, "magnetic_order": "none"}, "notes_on_the_results": {"notes": ["By Löwdin's projections in the DFT code, Au's d orbitals hold 9.60 electrons, and dxy + dx²−y² − (dxz + dyz)/2 − dz² is +0.03, with z along the axis of Vzz. These counts move charge from anions to cations, so they compare only between sites with like neighbours, and to about 0.03 electron. A positive imbalance makes Vzz more positive, but uneven p orbitals, which aren't counted, often outweigh it.", "The gradient at Pt is what is left of large parts that cancel.", "The gradient at Au is less sure than the known error says. Those of linear gold(I) were 11 to 38% too small, and those of square-planar gold(III) up to 1.9 mm/s off, most of all where the measured one is near zero.", "At Hf and Pt, a coarser mesh of k-points may change the gradient by up to a quarter, or by 0.04 × 10²¹ V/m² where it is small."]}, "run_times": {"this_property": ["r²SCAN single point with electric field gradients (8 atoms, 2,860 k-points): 46 s on 16 vCPUs (Intel Xeon).", "r²SCAN single point with electric field gradients on a coarser k-mesh as a check (8 atoms, 1,296 k-points): 2.0 min on 4 vCPUs (Intel Xeon).", "r²SCAN single point (8 atoms, 600 k-points): 43 s on 4 vCPUs (AMD EPYC).", "Together these used 23 vCPU-minutes."]}}